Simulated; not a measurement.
{"material": "amorphous Sr₀.₇Nb₀.₃O₁.₄₅ on GaN", "family": "amorphous insulators on GaN and silicon carbide", "design": {"channel": "GaN", "host": "Sr", "guest": "Nb", "share": 0.3, "nitrogen": 0}, "what": "one cell of amorphous Sr₀.₇Nb₀.₃O₁.₄₅", "formula": "Nb12Sr28O58", "method": "Quenched from the melt with the learned potential PET-MAD, which also gave the vibrations, and relaxed with its cell in r²SCAN (our DFT code). The gap with vibrations is from one snapshot, so its difference from the gap at rest is noisy. A gap is at Γ. It passes over one filled level for every 20 anions, and up to as many empty ones that are spread over fewer than ten atoms. Our DFT code is version 0.2.0, and VASP is version 6.6.1, in our patched build r10. PET-MAD gives forces in two ways, as the gradient of its energy and by a quicker direct prediction, which needn't agree with it. This cell was quenched with the gradient, and the glasses in the method's own check against measurements with the direct forces. The optical permittivity is from r²SCAN in VASP.", "check_against_measurements": {"summary": "Barriers for holes were compared with 18 photoemission values from three groups, mostly of simple oxides on GaN. A change of insulator within one group's values was 0.63 eV off, against 1.03 eV for predicting no change, but among the metal oxides alone it was hardly better than predicting no change. Barriers for electrons failed the same check (1.6 eV off, no better than no change), and oxynitrides, the interface's own dipole and the other properties are unchecked.", "properties": {"barrier for holes": {"bar": "missed, with an error in a change of 0.63 eV, where 0.5 was allowed and predicting no change gives 1.03", "least_change_taken_as_resolved": "0.65 eV"}}, "failed": {"barrier for electrons": "an error in a change of 1.63 eV, against a bar of 0.50 and 1.60 for predicting no change"}}, "known_limit": "Against 12 measured cases on GaN and SiC, ten of this method's conduction edges were within about 0.8 eV, as often high as low. MgO's was about 3 eV too low, and that of an oxide of Al and Ti 1.5 eV too high. So a change in the barrier for electrons between insulators was no better than predicting none.", "caveats": ["By our own rule, a cell is partly crystallised if its cations' strongest Bragg peak is over half a perfect crystal's. Glassy ones have 0.15 to 0.4 of it, and some lie between.", "The hybrid's gaps of these glasses can miss those of real films by about 2 eV either way. Silica's is 9.9 eV against a measured 8.9 (Afanas'ev and Stesmans, 2000), and MgO's barriers on GaN are 2.3 eV for holes and 0.1 for electrons, against a measured 1.2 and 2.8 (Supardan and colleagues, 2019)."], "quench_ps": 14.1, "partly_crystallised": false, "density_g_cm3": 4.3, "optical_permittivity_zz": 3.246, "gap_ev": {"r2scan": 3.612, "hse06": 4.583, "dielectric_dependent_pbe0": 5.824, "dielectric_dependent_pbe0_with_vibrations": 5.896}, "cations": {"Nb": {"anions_around": 4.917, "median_bond_angstrom": 1.919}, "Sr": {"anions_around": 6.071, "median_bond_angstrom": 2.532}}, "largest_force_left_ev_angstrom": 0.026, "structure_from_learned_potential": {"lattice_angstrom": [[12.067, 0.0, 0.0], [0.0, 12.067, 0.0], [0.0, 0.0, 12.067]], "sites_fractional": [["O", 0.5401, 0.232, 0.1912], ["Nb", 0.1167, 0.2857, 0.2784], ["Sr", 0.8127, 0.2778, 0.7691], ["Nb", 0.7959, 0.5423, 0.697], ["O", 0.7887, 0.0762, 0.8013], ["O", 0.3393, 0.4419, 0.8664], ["Sr", 0.9738, 0.7957, 0.1598], ["Nb", 0.8261, 0.5788, 0.2501], ["Nb", 0.5602, 0.2612, 0.5229], ["Sr", 0.562, 0.7444, 0.7596], ["O", 0.6363, 0.5694, 0.6721], ["O", 0.4311, 0.8209, 0.6285], ["Sr", 0.3751, 0.1606, 0.2675], ["Sr", 0.4257, 0.9688, 0.9796], ["O", 0.0891, 0.3583, 0.4156], ["O", 0.8277, 0.6279, 0.5636], ["O", 0.403, 0.8148, 0.8477], ["O", 0.6821, 0.2136, 0.6253], ["Sr", 0.7488, 0.0422, 0.5421], ["O", 0.0962, 0.158, 0.6923], ["Sr", 0.769, 0.6004, 0.9685], ["Nb", 0.3335, 0.9023, 0.7189], ["O", 0.7441, 0.682, 0.3431], ["O", 0.1911, 0.8577, 0.7774], ["O", 0.5274, 0.4006, 0.4561], ["Sr", 0.5809, 0.1141, 0.7758], ["O", 0.5986, 0.2727, 0.9076], ["O", 0.4186, 0.1653, 0.031], ["O", 0.9595, 0.2423, 0.2657], ["Sr", 0.0671, 0.9888, 0.5803], ["O", 0.2475, 0.8908, 0.0235], ["O", 0.9244, 0.0835, 0.4749], ["Sr", 0.9051, 0.3145, 0.0893], ["O", 0.0252, 0.8558, 0.3579], ["O", 0.7942, 0.4657, 0.3663], ["O", 0.4522, 0.1575, 0.4746], ["Sr", 0.2627, 0.2843, 0.0161], ["O", 0.0269, 0.9764, 0.0787], ["O", 0.1582, 0.7364, 0.2283], ["O", 0.2722, 0.3493, 0.2731], ["Sr", 0.8222, 0.0344, 0.0205], ["Sr", 0.0291, 0.7348, 0.734], ["O", 0.6111, 0.0471, 0.9895], ["Sr", 0.3261, 0.8434, 0.2049], ["O", 0.8792, 0.4196, 0.6347], ["Nb", 0.1094, 0.9281, 0.9606], ["O", 0.7945, 0.4727, 0.1344], ["O", 0.144, 0.3159, 0.852], ["Nb", 0.0667, 0.1519, 0.8422], ["O", 0.0601, 0.7824, 0.954], ["O", 0.0626, 0.7277, 0.5294], ["Sr", 0.6556, 0.0751, 0.2767], ["O", 0.6637, 0.9116, 0.7107], ["O", 0.4599, 0.9802, 0.2596], ["O", 0.3966, 0.035, 0.7789], ["O", 0.8006, 0.8524, 0.9072], ["O", 0.8994, 0.8876, 0.6563], ["O", 0.1806, 0.1017, 0.9345], ["Sr", 0.8799, 0.281, 0.4513], ["O", 0.3345, 0.6015, 0.0792], ["O", 0.2747, 0.9882, 0.5962], ["O", 0.7329, 0.2041, 0.1004], ["O", 0.1506, 0.573, 0.7842], ["O", 0.8059, 0.6939, 0.1373], ["Sr", 0.2546, 0.7026, 0.9147], ["Sr", 0.176, 0.5418, 0.2038], ["Sr", 0.3023, 0.4361, 0.4489], ["Sr", 0.8579, 0.801, 0.4662], ["O", 0.5565, 0.5543, 0.196], ["Nb", 0.8031, 0.9258, 0.7756], ["Sr", 0.9805, 0.0407, 0.2862], ["O", 0.2512, 0.3886, 0.638], ["Nb", 0.5803, 0.1922, 0.0392], ["O", 0.6779, 0.2223, 0.412], ["Nb", 0.4881, 0.6248, 0.0802], ["O", 0.8623, 0.6412, 0.7933], ["Nb", 0.1475, 0.7504, 0.3901], ["Sr", 0.6494, 0.5707, 0.4708], ["O", 0.945, 0.2183, 0.9118], ["Sr", 0.4506, 0.9358, 0.4605], ["O", 0.5598, 0.6001, 0.9429], ["O", 0.9752, 0.5994, 0.2787], ["O", 0.1026, 0.3578, 0.133], ["O", 0.1694, 0.1408, 0.2805], ["O", 0.4836, 0.2808, 0.664], ["O", 0.2757, 0.8306, 0.4036], ["Sr", 0.666, 0.8222, 0.2296], ["O", 0.1907, 0.5927, 0.3988], ["O", 0.7468, 0.4516, 0.8248], ["O", 0.8107, 0.957, 0.2021], ["Sr", 0.3083, 0.1777, 0.6463], ["Sr", 0.6457, 0.3741, 0.2586], ["Nb", 0.2149, 0.4336, 0.7789], ["O", 0.6598, 0.9212, 0.4195], ["Sr", 0.5414, 0.4317, 0.8026], ["O", 0.0089, 0.0005, 0.8444], ["O", 0.4987, 0.775, 0.1091], ["Sr", 0.9983, 0.5329, 0.4845]]}, "structure_after_r2scan": {"lattice_angstrom": [[11.555, 0.257, 0.271], [0.257, 12.162, -0.055], [0.271, -0.055, 12.367]], "sites_fractional": [["O", 0.5329, 0.2308, 0.2051], ["Nb", 0.1133, 0.2836, 0.2688], ["Sr", 0.8583, 0.2798, 0.7401], ["Nb", 0.7904, 0.541, 0.6911], ["O", 0.7971, 0.0989, 0.7998], ["O", 0.3366, 0.493, 0.8238], ["Sr", 0.9714, 0.7938, 0.1616], ["Nb", 0.817, 0.5822, 0.2475], ["Nb", 0.557, 0.2711, 0.5349], ["Sr", 0.5992, 0.7544, 0.7462], ["O", 0.6263, 0.5584, 0.6749], ["O", 0.4488, 0.8181, 0.6266], ["Sr", 0.3739, 0.1523, 0.2848], ["Sr", 0.4516, 0.9424, 0.974], ["O", 0.0754, 0.3628, 0.3994], ["O", 0.8106, 0.634, 0.5624], ["O", 0.4235, 0.8021, 0.8394], ["O", 0.6923, 0.2358, 0.6265], ["Sr", 0.7532, 0.0559, 0.5481], ["O", 0.0766, 0.1505, 0.6936], ["Sr", 0.7863, 0.5936, 0.9665], ["Nb", 0.3474, 0.8978, 0.725], ["O", 0.7331, 0.6878, 0.344], ["O", 0.1992, 0.8491, 0.785], ["O", 0.5174, 0.4064, 0.4687], ["Sr", 0.5835, 0.1351, 0.7865], ["O", 0.5143, 0.2815, 0.946], ["O", 0.4081, 0.1192, 0.077], ["O", 0.9502, 0.2412, 0.2579], ["Sr", 0.0782, 0.9847, 0.5582], ["O", 0.2611, 0.8733, 0.0154], ["O", 0.9321, 0.0924, 0.4686], ["Sr", 0.9019, 0.3129, 0.0855], ["O", 0.0153, 0.8534, 0.3546], ["O", 0.7844, 0.4714, 0.3622], ["O", 0.4507, 0.1651, 0.4917], ["Sr", 0.272, 0.2515, 0.0101], ["O", 0.037, 0.9682, 0.0787], ["O", 0.1691, 0.7376, 0.2294], ["O", 0.2723, 0.3401, 0.2728], ["Sr", 0.8244, 0.0354, 0.0197], ["Sr", 0.0254, 0.7346, 0.732], ["O", 0.6152, 0.0575, 0.9768], ["Sr", 0.3159, 0.8746, 0.2066], ["O", 0.8885, 0.4296, 0.616], ["Nb", 0.1195, 0.9112, 0.9579], ["O", 0.7915, 0.4743, 0.1361], ["O", 0.1842, 0.2944, 0.8357], ["Nb", 0.0685, 0.1332, 0.8417], ["O", 0.0633, 0.7706, 0.9561], ["O", 0.059, 0.7302, 0.5256], ["Sr", 0.6611, 0.0781, 0.2903], ["O", 0.6714, 0.9403, 0.7104], ["O", 0.4769, 0.9713, 0.2779], ["O", 0.411, 0.0252, 0.7852], ["O", 0.7959, 0.8653, 0.8959], ["O", 0.9106, 0.8994, 0.6537], ["O", 0.1925, 0.0797, 0.9209], ["Sr", 0.8755, 0.2896, 0.4449], ["O", 0.3389, 0.5866, 0.0704], ["O", 0.283, 0.988, 0.6109], ["O", 0.7236, 0.2081, 0.0922], ["O", 0.1035, 0.55, 0.7876], ["O", 0.797, 0.6936, 0.1352], ["Sr", 0.2721, 0.6823, 0.9036], ["Sr", 0.183, 0.5388, 0.2017], ["Sr", 0.2965, 0.4297, 0.4435], ["Sr", 0.8445, 0.8052, 0.4692], ["O", 0.5441, 0.5557, 0.2146], ["Nb", 0.8139, 0.9479, 0.7752], ["Sr", 0.9786, 0.0404, 0.2817], ["O", 0.2324, 0.3908, 0.625], ["Nb", 0.5606, 0.1863, 0.0555], ["O", 0.6748, 0.2268, 0.4181], ["Nb", 0.4904, 0.6219, 0.092], ["O", 0.8356, 0.6538, 0.7814], ["Nb", 0.1472, 0.7518, 0.387], ["Sr", 0.635, 0.576, 0.4736], ["O", 0.9585, 0.2233, 0.9136], ["Sr", 0.4543, 0.9391, 0.4709], ["O", 0.5766, 0.5871, 0.9637], ["O", 0.9725, 0.6001, 0.2694], ["O", 0.1077, 0.3501, 0.1271], ["O", 0.1673, 0.1356, 0.2738], ["O", 0.478, 0.284, 0.6784], ["O", 0.2653, 0.846, 0.4066], ["Sr", 0.6528, 0.8294, 0.2344], ["O", 0.195, 0.594, 0.3922], ["O", 0.763, 0.4426, 0.8163], ["O", 0.8074, 0.9573, 0.196], ["Sr", 0.3033, 0.1793, 0.662], ["Sr", 0.6392, 0.3753, 0.2608], ["Nb", 0.2085, 0.4329, 0.7675], ["O", 0.6725, 0.9318, 0.4306], ["Sr", 0.542, 0.4358, 0.8168], ["O", 0.9998, 0.9916, 0.855], ["O", 0.4895, 0.7743, 0.1131], ["Sr", 0.9916, 0.5398, 0.4734]]}, "run_times": ["r²SCAN and HSE06 on the channel's crystal in our DFT code (4 atoms): 11 s on 16 vCPUs (Intel Xeon).", "melt and quench of the insulator on the channel with PET-MAD, 10 runs (275 atoms): 830 to 1,552 s each on 16 vCPUs (AMD EPYC, Intel Xeon).", "r²SCAN relaxation of the stack in our DFT code, 10 runs (365 atoms): 424 to 785 s each on 16 vCPUs (AMD EPYC, Intel Xeon).", "melt, quench and vibrations of the glass with PET-MAD, on its energy's gradient, 6 runs (98 atoms): 3,499 to 3,611 s each on 4 vCPUs (AMD EPYC).", "r²SCAN relaxation of the glass in our DFT code, 6 runs (98 atoms): 109 to 574 s each on 16 vCPUs (AMD EPYC, Intel Xeon).", "levels of the glass in our DFT code, once with HSE06 and twice with dielectric-dependent PBE0, 6 runs (98 atoms): 248 to 637 s each on 16 vCPUs (AMD EPYC, Intel Xeon)."]}